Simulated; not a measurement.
{"formula": "C6H2N3O7Tl", "space_group": "P2_1/c", "property": "refractive index and optical absorption", "method": {"name": "r²SCAN+rVV10 by independent particles, moved to HSE06's gap, without excitons, local fields, phonons or spin–orbit coupling", "program": "dft", "known_error": "In our tests on 54 crystals with direct gaps over 1.2 eV, it missed the refractive index measured below the gap by 3% on average, while Abbe numbers were about a quarter too high, and absorption near the edge was often only half the measured."}, "notes": ["Local fields, which are strong in a molecule or a molecular ion, would lower the index most along its bonds, and can halve the birefringence, though they hardly changed a carbonate's. If p, d or f levels of Tl form a band edge, spin–orbit coupling mixes them, which can brighten a weak or forbidden transition, though not one that parity forbids.", "The onsets share the error of HSE06's gap. In our tests on 150 semiconductors to which it gave 1 to 4 eV, HSE06 missed the measured gap by 0.3 eV on average, and was up to about 1 eV too narrow in ionic ones.", "Coordinates of k are in the reciprocal axes of the conventional cell.", "The remaining notes are on the crystal's structure and ground state.", "The gap in r²SCAN+rVV10 is typically 20 to 30% too narrow, by our tests."], "caution": "The crystal's structure or ground state is in some doubt; see the notes after the results.", "values": {"refractive_index_at_long_wavelengths": 2.05, "electronic_permittivity": 4.22, "refractive_index_at_589_nm": 2.25, "refractive_index_at_589_nm_by_polarisation": {"at 13° from a": 1.78, "at 10° from c": 2.43, "along b": 2.49}, "birefringence_at_long_wavelengths": 0.525, "birefringence_at_589_nm": 0.708, "abbe_number": 4.8, "onset_of_direct_absorption_at_1_per_μm_eV": 2.84, "onset_above_band_gap_eV": 0.06, "onset_of_direct_absorption_at_10_per_μm_eV": 2.9, "direct_absorption_at_589_nm_per_μm": 0, "efficiency_of_an_ideal_solar_cell_0.5_μm_thick_by_direct_absorption_percent": 6.4}, "structure": {"cell": {"a": 3.69, "b": 15.983, "c": 14.867, "beta": 87.6}, "sites": [["Tl", "4e", 0.022, 0.0337, 0.1851], ["C", "4e", 0.2694, 0.6466, 0.9563], ["C", "4e", 0.272, 0.7154, 0.9004], ["C", "4e", 0.3905, 0.6545, 0.0432], ["C", "4e", 0.4165, 0.7035, 0.4257], ["C", "4e", 0.4817, 0.2017, 0.9807], ["C", "4e", 0.5049, 0.731, 0.0765], ["O", "4e", 0.0543, 0.7353, 0.2663], ["O", "4e", 0.0282, 0.6316, 0.7926], ["O", "4e", 0.1825, 0.0748, 0.9877], ["O", "4e", 0.2388, 0.5184, 0.0773], ["O", "4e", 0.4453, 0.6415, 0.3754], ["O", "4e", 0.4811, 0.1082, 0.8643], ["O", "4e", 0.5191, 0.5914, 0.1761], ["N", "4e", 0.1122, 0.7032, 0.8133], ["N", "4e", 0.3829, 0.5832, 0.1017], ["N", "4e", 0.3741, 0.1231, 0.9423], ["H", "4e", 0.1691, 0.5874, 0.9327], ["H", "4e", 0.4144, 0.237, 0.3545]], "relaxed_in": "r²SCAN+rVV10", "starting_structure": "a measured one from the Crystallography Open Database"}, "ground_state": {"method": "r²SCAN+rVV10", "program": "dft", "energy_above_hull_meV_per_atom": 659, "magnetic_order": "none"}, "notes_on_the_results": {"notes": ["Every transition is moved up by 0.70 eV, which makes the least direct gap 2.84 eV, as in HSE06. The band gap in HSE06 is 2.78 eV, and without phonons nothing is absorbed between the two.", "The transition across r²SCAN+rVV10's least direct gap, at the zone-boundary point k = (0.5, 0, 0), is weak: its Kane energy 2|p|²/m is 1.00 eV, as a mean over polarisations. The first transition at that point whose mean Kane energy is 1 eV or more lies 0.87 eV higher. But absorption is strong just above that gap, so the transition across the least direct gap doesn't describe the edge.", "The polarisations' onsets lie close together: their spread, from where one reaches 1 per μm to where all do, is 0.04 eV.", "Up to 10 eV, the mean ε₂, smoothed by 0.1 eV, has peaks of 7.1 at 3.3 eV, 3.7 at 5.5 eV and 2.4 at 7.9 eV.", "Sunlight (AM1.5G) offers 3.3 mA/cm² above the band gap of 2.78 eV, of which a film 500 nm thick on a mirror, with no reflection at its front, absorbs 2.8 by direct transitions. With only the radiative loss of a perfect absorber with that gap, a film's efficiency would be 6.4%.", "The remaining notes are on the crystal's structure and ground state.", "The crystal's relaxation moved far from the starting structure.", "Its volume ends 9% smaller and its cell's a ends 7% shorter than in the measured structure from which it began."]}, "run_times": {"this_property": ["HSE06 single point with band energies (76 atoms, 10 k-points, bands at 6 k-points): 68 s on 32 vCPUs (AMD EPYC).", "r²SCAN+rVV10 single point with independent-particle optics (76 atoms, 20 k-points, 392 bands, k·p interpolation between the k-points): 90 s on 16 vCPUs (AMD EPYC).", "r²SCAN+rVV10 single point with independent-particle optics (76 atoms, 20 k-points, 1 k-point for the optics, 102 empty bands): 67 s on 16 vCPUs (AMD EPYC).", "Together these used 78 vCPU-minutes."]}}